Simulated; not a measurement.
{"formula": "Zr6GaSn2", "space_group": "P-62m", "property": "orbital make-up of the electronic states", "method": {"name": "r²SCAN, with Löwdin's projections of the states", "program": "our DFT code", "known_error": "In our tests on 61 crystals, our DFT code and VASP agreed within 0.05 eV on a centre and 1 point on a share nine times in ten, but another choice of orbitals often changes a share by 10 to 60% of itself, and typically moves a centre by 0.1 eV, or by 0.3 for an early metal's d and 0.7 for a metal's p."}, "notes": ["Our DFT code projects the states on free atoms' orbitals, made orthogonal by Löwdin's method, and our own script averages over energy, so counts and shares are approximate.", "A shell's centre is the mean energy of the middle 80% of its filled states, over all its element's atoms, and its marks are the means around their 10% and 90% points. Its count includes its share of the bonds, so a formally empty shell has one too.", "Energies are from the Fermi level, and states are counted down to −17 eV. A shell may have gaps between its marks, so its centre is a mean and needn't be a level. Weight in a distant band can pull a mark far out, and the centre too.", "Densities of states are of both spins, and are converged to about 5%, except beside narrow peaks and in dips. Those at the Fermi level are averaged over about 0.1 eV, so beside a steep edge they take in its tail.", "The rest of the states lies in shells that aren't named, such as most elements' outer s, or in no orbital, as between the atoms. Most metals' empty p shells aren't projected on, so their neighbours' counts and shares take in part of that weight.", "These states are calculated without spin–orbit coupling, which would split Sn 5p."], "structure": {"cell": {"a": 7.753, "c": 3.849}, "sites": [["Zr", "3f", 0.3982, 0, 0], ["Zr", "3g", 0.7523, 0, 0.5], ["Ga", "1a", 0, 0, 0], ["Sn", "2d", "1/3", "2/3", 0.5]], "relaxed_in": "r²SCAN", "starting_structure": "a calculated one from the Open Quantum Materials Database"}, "values": {"filled_shells": {"Zr 4d": {"electrons_per_atom": 3.0, "centre_eV": -1.24, "lower_mark_eV": -4.2, "upper_mark_eV": -0.2}, "Ga 4s": {"electrons_per_atom": 1.1, "centre_eV": -6.53, "lower_mark_eV": -7.0, "upper_mark_eV": -4.4}, "Ga 4p": {"electrons_per_atom": 2.6, "centre_eV": -1.83, "lower_mark_eV": -3.5, "upper_mark_eV": -0.5}, "Sn 5s": {"electrons_per_atom": 1.3, "centre_eV": -7.65, "lower_mark_eV": -8.4, "upper_mark_eV": -5.5}, "Sn 5p": {"electrons_per_atom": 3.1, "centre_eV": -2.39, "lower_mark_eV": -3.8, "upper_mark_eV": -0.9}}, "states_at_the_fermi_level_per_eV_per_atom": 0.69, "mean_states_per_eV_per_atom_in_ranges_from_the_fermi_level": {"−1.5 to 0 eV": 1.08, "−0.3 to 0 eV": 1.13, "0 to 0.3 eV": 0.45, "0 to 1.5 eV": 0.72}, "shares_at_the_fermi_level_percent": {"Zr 4d": 87, "Sn 5p": 5, "Ga 4p": 2, "the rest": 6}, "states_at_the_fermi_level_per_eV_per_atom_of_its_element": {"Zr 4d": 0.91, "Ga 4s": 0.014, "Ga 4p": 0.11, "Sn 5s": 0.01, "Sn 5p": 0.14}}, "ground_state": {"method": "r²SCAN", "program": "our DFT code", "energy_above_hull_meV_per_atom": 0, "magnetic_order": "none"}, "notes_on_the_results": {"notes": ["Within 1.5 eV of the Fermi level the density of states, per eV and atom and averaged over about 0.1 eV, is highest (1.80) at −0.40 eV. It stays above half of that from −0.83 to −0.08 eV. Within 1.5 eV of the Fermi level it is lowest (0.29) at +0.80 eV."]}, "run_times": {"this_property": ["Our DFT code, r²SCAN single point with density of states (9 atoms, 324 k-points, 1,700-point k-mesh for the density of states): 17 s on 16 vCPUs (AMD EPYC)."]}}